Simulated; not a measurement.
{"formula": "PbInCl3", "space_group": "R-3", "property": "relaxed structure and formation energy", "method": {"name": "r²SCAN+rVV10", "program": "dft"}, "notes": ["A learned potential took the relaxation's first steps, and DFT finished it. No distortion of lower symmetry was looked for, except any that an order of spins or orbitals brings, so the crystal may be unstable against one.", "The values with spin–orbit coupling rest on a further run, with no atom moved. All the others leave it out. In our tests on four compounds of Pb, formation energies lay 0.12 eV per atom below measured enthalpies on average without the coupling, and 0.03 below with it.", "The hull is built from a list of measured and predicted phases of these elements, in the same method. Most of those were relaxed by a learned potential and then loosely by DFT, which in a few left the potential's cell as it was.", "Without spin–orbit coupling, which lowers free atoms of Tl, Pb, Bi and Po, the cohesive energy is too high.", "The formation energy is relative to fcc Pb, fcc In and Cl₂ molecules.", "Without spin–orbit coupling, the gap in r²SCAN+rVV10 of a halide of Tl or Pb is typically about 10% too narrow.", "With spin–orbit coupling a gap in r²SCAN+rVV10 is usually too narrow, so it needn't be nearer the real one than the gap without."], "caution": "Some of these results are doubtful; see the notes after them.", "values": {"formation_energy_eV_per_atom": -1.221, "energy_above_hull_meV_per_atom": 62, "cohesive_energy_eV_per_atom": 3.16, "band_gap_eV": 2.51, "gap_is_direct": false, "least_direct_gap_eV": 2.73, "density_g_per_cm3": 4.74, "volume_Å3_per_atom": 29.98, "magnetic_order": "none", "formation_energy_with_spin_orbit_eV_per_atom": -1.157, "band_gap_with_spin_orbit_eV": 2.11, "least_direct_gap_with_spin_orbit_eV": 2.32, "dimensions_of_bonding": 3, "is_polar": false, "nearest_neighbours_Å": {"Pb–Cl": 2.8, "In–Cl": 3.07}, "neighbours": {"Pb": "6 Cl (3 at 2.80 and 3 at 3.02 Å)", "In": "6 Cl (3 at 3.07 and 3 at 3.14 Å) and 1 In at 3.56 Å", "Cl": "2 Pb at 2.80 and 3.02 Å and 2 In at 3.07 and 3.14 Å"}, "lowest_mixture_of_other_formulas": [{"formula": "PbCl2", "space_group": "Pnma", "share_of_atoms": 0.6, "formation_energy_eV_per_atom": -1.464, "structure_is_from": "the Materials Project"}, {"formula": "In7Cl9", "space_group": "Pa-3", "share_of_atoms": 0.356, "formation_energy_eV_per_atom": -1.137, "structure_is_from": "the Materials Project"}, {"formula": "In", "share_of_atoms": 0.044}], "energy_above_that_mixture_meV_per_atom": 62}, "structure": {"cell": {"a": 7.922, "c": 16.548}, "sites": [["Pb", "6c", 0, 0, 0.146], ["In", "6c", 0, 0, 0.3926], ["Cl", "18f", 0.0528, 0.4185, 0.4088]], "relaxed_in": "r²SCAN+rVV10", "before_relaxation": {"source": "a calculated one from the Alexandria database", "space_group": "R-3", "cell": {"a": 7.673, "c": 20.957}, "sites": [["Pb", "6c", 0, 0, 0.1572], ["In", "6c", 0, 0, 0.3572], ["Cl", "18f", 0.0281, 0.3906, 0.4214]]}}, "notes_on_the_results": {"notes": ["The crystal's relaxation moved far from the starting structure.", "Through its 6 Cl, Pb shares a face with 1 In, edges with 3 Pb, and corners with 9 In. Through its 6 Cl, In shares a face with 1 Pb, edges with 3 In, and corners with 9 Pb.", "Another structure of this formula, one from the Materials Project in space group Cmcm, lies 14 meV per atom below the crystal. That structure has a formation energy of −1.235 eV per atom and 29.8 Å³ per atom, and is listed with 10 atoms in its primitive cell. On its own mesh of k-points, that structure's gap is 2.5 eV in r²SCAN+rVV10.", "No moments survive from a start with parallel spins.", "The band gap is indirect, from Γ to the zone-boundary point k = (0, 0, 1.5). The least direct gap lies at a point near k = (0.14, 0.06, 1.46). Here k is in the reciprocal axes of the conventional cell."], "on_the_method": {"known_error": "On compounds with a large volume per atom in our tests, it missed measured formation enthalpies by 0.06 eV per atom and volumes by 1.7% on average. Its competing phases and elements may have used any of our builds. Put on one zero, their energies agreed within 0.13 meV per atom in nine of ten, but about one magnetic run in fifty ended in another state."}}, "run_times": {"relaxation_and_ground_state": ["The learned potential PET-MAD, first guess at the structure, which DFT may not use (10 atoms): 7 s on 4 vCPUs (AMD EPYC).", "r²SCAN+rVV10 single point, 2 runs (10 atoms, 3×3×3 k-mesh): 9 s and 13 s (spin-polarised) on 4 vCPUs (Intel Xeon).", "r²SCAN+rVV10 relaxation (10 atoms, 3×3×3 k-mesh, 12 steps): 28 s on 4 vCPUs (Intel Xeon).", "r²SCAN+rVV10 relaxation, 2 runs (10 atoms, 2 steps): 4 s (50 k-points) and 10 s (162 k-points) on 16 vCPUs (Intel Xeon).", "r²SCAN+rVV10 single point with band energies (10 atoms, 50 k-points, bands at 46 k-points): 9 s on 16 vCPUs (Intel Xeon).", "r²SCAN+rVV10 single point with band energies, 2 runs (10 atoms, 50 k-points): 13 s (bands at 15 k-points) and 15 s (bands at 22 k-points) on 4 vCPUs (Intel Xeon).", "r²SCAN+rVV10+SOC single point with band energies, 2 runs (10 atoms, 3×3×3 k-mesh): 8 s (with a search for the band edges over many further k-points) and 9 s (bands at 11 k-points) on 16 vCPUs (Intel Xeon).", "Together these used 16 vCPU-minutes."]}}